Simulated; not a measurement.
{"formula": "YCuSe2", "space_group": "P2/m", "property": "refractive index and optical absorption", "method": {"name": "r²SCAN by independent particles, moved to HSE06's gap, without excitons, local fields, phonons or spin–orbit coupling", "program": "dft", "known_error": "In our tests on 54 crystals with direct gaps over 1.2 eV, it missed the refractive index measured below the gap by 3% on average, while Abbe numbers were about a quarter too high, and absorption near the edge was often only half the measured."}, "notes": ["The onsets share the error of HSE06's gap. In our tests on 80 compounds of Cu or Ag, HSE06 missed the measured gap by 0.35 eV on average, and was usually too narrow.", "The remaining notes are on the crystal's structure and ground state.", "r²SCAN puts Cu's and Ag's filled d levels too high, so such a compound's gap is typically 0.6 to 1.1 eV too narrow, and can close."], "caution": "Some of these results are doubtful; see the notes after them.", "structure": {"cell": {"a": 6.448, "b": 4.07, "c": 7.048, "beta": 91.22}, "sites": [["Y", "1a", 0, 0, 0], ["Y", "1f", 0, 0.5, 0.5], ["Cu", "2m", 0.3663, 0, 0.3397], ["Se", "2m", 0.2532, 0, 0.6718], ["Se", "2n", 0.2557, 0.5, 0.1711]], "relaxed_in": "r²SCAN", "starting_structure": "a calculated one from the Alexandria database"}, "values": {"refractive_index_at_long_wavelengths": 2.82, "electronic_permittivity": 7.93, "refractive_index_at_589_nm": 3.33, "refractive_index_at_589_nm_by_polarisation": {"at 21° from c": 3.18, "along b": 3.36, "at 19° from a": 3.45}, "birefringence_at_long_wavelengths": 0.061, "birefringence_at_589_nm": 0.265, "abbe_number": null, "onset_of_direct_absorption_at_1_per_μm_eV": 2.02, "onset_above_band_gap_eV": 0.42, "onset_of_direct_absorption_at_10_per_μm_eV": 2.6, "direct_absorption_at_589_nm_per_μm": 2.6, "efficiency_of_an_ideal_solar_cell_0.5_μm_thick_by_direct_absorption_percent": 16.7}, "ground_state": {"method": "r²SCAN", "program": "dft", "energy_above_hull_meV_per_atom": 7, "magnetic_order": "none"}, "notes_on_the_results": {"notes": ["Every transition is moved up by 0.57 eV, which makes the least direct gap 1.98 eV, as in HSE06. The band gap in HSE06 is 1.61 eV, and without phonons nothing is absorbed between the two.", "The transition across r²SCAN's least direct gap, at Γ, is weak: its Kane energy 2|p|²/m is 0.16 eV, as a mean over polarisations. The first transition at that point whose mean Kane energy is 1 eV or more lies 1.03 eV higher.", "Some polarisation reaches 1 per μm at 1.99 eV, and at 2.35 eV all of them do, a spread of 0.36 eV. The first polarisation lies at 28° from a and the last at 31° from c, 89° apart.", "Up to 9 eV, the mean ε₂, smoothed by 0.1 eV, has peaks of 11 at 3.3 eV, 8.4 at 4.8 eV and 7.2 at 8.0 eV.", "Light of 589 nm lies above the direct gap, so the index there is the real part of a complex one, which we haven't tested and which can change fast with the wavelength. The mean index rises by 0.3821 from 656 to 486 nm, for an Abbe number of 6.1, which doesn't count, since the crystal absorbs at or near those wavelengths.", "Sunlight (AM1.5G) offers 25.2 mA/cm² above the band gap of 1.61 eV, of which a film 500 nm thick on a mirror, with no reflection at its front, absorbs 14.1 by direct transitions. With only the radiative loss of a perfect absorber with that gap, a film's efficiency would be 16.7%. With so indirect a gap a real film also absorbs with a phonon's help, as silicon does, and could be far more efficient.", "Spin–orbit coupling, which is left out, narrows the band gap by 0.06 eV, and may move the onsets by as much."]}, "run_times": {"this_property": ["HSE06 single point with band energies (8 atoms, 105 k-points, bands at 4 k-points): 24 s on 16 vCPUs (AMD EPYC).", "r²SCAN single point with independent-particle optics (8 atoms, 90 k-points, 45-point k-mesh for the optics, 107 bands, k·p interpolation between the k-points): 57 s on 4 vCPUs (AMD EPYC).", "r²SCAN single point with independent-particle optics (8 atoms, 90 k-points, 1 k-point for the optics, 23 empty bands): 20 s on 4 vCPUs (AMD EPYC).", "Together these used 12 vCPU-minutes."]}}